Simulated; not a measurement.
{"formula": "Sr3Rh4Sn13", "space_group": "Pm-3n", "property": "Mössbauer parameters", "of": {"nucleus": "119Sn"}, "method": {"name": "r²SCAN", "program": "dft", "known_error": "In our tests its isomer shifts missed 27 measured ones by 0.12 mm/s on average, and its splittings were typically a quarter off, and too large for tin(II)."}, "notes": ["The parameters are for atoms at rest. Velocities are for the γ ray of 23.87 keV. The splitting has the sign of eQVzz, for the excited level's tabulated quadrupole moment Q of −132 mb (Stone, IAEA, INDC(NDS)-0833, 2021). A site's number counts its element's sites in the structure's order.", "The isomer shift is against CaSnO₃ or SnO₂, from the density at the nucleus by a straight line that is fitted to the measured shifts of 27 sites. How well it ranks similar crystals hasn't been tested.", "Spin–orbit coupling is left out, which can move the gradients at and beside Sn. In our tests it moved some heavy elements' by next to nothing, and Bi's in Bi₂Se₃ by over half."], "values": {"sites": {"Sn1": {"isomer_shift_mm_per_s": 2.63, "quadrupole_splitting_mm_per_s": 0}, "Sn2": {"isomer_shift_mm_per_s": 2.21, "quadrupole_splitting_mm_per_s": -2.05, "Vzz_1e21_V_per_m2": 23.2, "asymmetry": 0.63, "Vzz_axis": "at 88° to its shortest bond (to Rh)"}}, "mean_isomer_shift_mm_per_s": 2.24}, "structure": {"cell": {"a": 9.865}, "sites": [["Sr", "6c", 0.25, 0, 0.5], ["Rh", "8e", 0.25, 0.25, 0.25], ["Sn", "2a", 0, 0, 0], ["Sn", "24k", 0, 0.1535, 0.2993]], "relaxed_in": "r²SCAN", "starting_structure": "a measured one from the Crystallography Open Database"}, "ground_state": {"method": "r²SCAN", "program": "dft", "energy_above_hull_meV_per_atom": 5, "magnetic_order": "none"}, "notes_on_the_results": {"notes": ["By Löwdin's projections, Sn1's valence shell holds 1.63 s and 2.37 p electrons; Sn2's valence shell holds 1.44 s and 2.53 p electrons, of which the p orbital along the axis of Vzz holds 0.70 electrons, and the two across it 0.91 each on average. These counts move charge from anions to cations, so they compare only between sites with like neighbours, and to about 0.03 electron. In our tests such counts followed large changes of a gradient, but not always those of about 10%. In a few test crystals an s electron was worth about +3.6 mm/s of shift, and a p electron −0.4."]}, "run_times": {"this_property": ["r²SCAN single point with electric field gradients, 2 runs (40 atoms): 19 s (54 k-points) and 24 s (108 k-points) on 16 vCPUs (AMD EPYC).", "r²SCAN single point (40 atoms, 5×5×5 k-mesh): 43 s on 16 vCPUs (AMD EPYC).", "Together these used 23 vCPU-minutes."]}}